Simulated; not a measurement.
{"formula": "Tb2O3", "space_group": "P-3m1", "property": "electric field gradients and quadrupole couplings", "method": {"name": "r²SCAN", "program": "our DFT code", "known_error": "In our tests on 74 crystals, 83 quadrupole couplings of various elements lay typically 10% from the measured ones, and within 25% four times in five, though small ones can be far off."}, "notes": ["The gradients are for atoms at rest. Vzz is the tensor's principal value of largest size. A coupling is the size of eQVzz/h, for the isotope's tabulated quadrupole moment Q (Stone, IAEA, INDC(NDS)-0833, 2021). A site's number counts its element's sites in the structure's order.", "Any hyperfine field from the 4f moments of Tb is left out.", "The remaining notes are on the crystal's structure and ground state.", "Tb is calculated as trivalent, with its 4f electrons held in the core, so their moment and levels are left out. Its PAW file is pslibrary's, regenerated with an added f projector that was set by agreement with VASP.", "Tb's filled 4f level can really lie above the anions' bands, and narrow the gap greatly.", "The gap in r²SCAN is usually too narrow, unless a real 4f level lies inside it."], "caution": "The crystal's structure or ground state is in some doubt; see the notes after the results.", "structure": {"cell": {"a": 3.684, "c": 5.837}, "sites": [["Tb", "2d", "1/3", "2/3", 0.2489], ["O", "1a", 0, 0, 0], ["O", "2d", "1/3", "2/3", 0.6459]], "relaxed_in": "r²SCAN", "starting_structure": "a calculated one from the Open Quantum Materials Database"}, "values": {"sites": {"Tb": {"Vzz_1e21_V_per_m2": null}, "O1": {"Vzz_1e21_V_per_m2": -1.9, "asymmetry": 0.0, "Vzz_axis": "along c", "isotope": "17O", "quadrupole_coupling_size_MHz": 1.18, "highest_NQR_line_MHz": 0.353}, "O2": {"Vzz_1e21_V_per_m2": 0.44, "asymmetry": 0.0, "Vzz_axis": "along c (towards a neighbouring Tb)", "isotope": "17O", "quadrupole_coupling_size_MHz": 0.271, "highest_NQR_line_MHz": 0.081}}}, "ground_state": {"method": "r²SCAN", "program": "our DFT code", "energy_above_hull_meV_per_atom": 37, "magnetic_order_without_4f_moments": "none"}, "notes_on_the_results": {"notes": ["In 10²¹ V/m², Vzz comes out as +15.5 (asymmetry 0.00) at Tb. That isn't given as a value, since the 4f electrons are frozen as a round shell, which leaves out their own gradient.", "By Löwdin's projections, O1's p orbital along the axis of Vzz holds 1.70 electrons, and the two across it 1.67 each on average; O2's p orbital along the axis of Vzz holds 1.65 electrons, and the two across it 1.66 each on average. These counts move charge from anions to cations, so they compare only between sites with like neighbours, and to about 0.03 electron. In our tests an imbalance of under 0.2 electron followed the gradient poorly.", "The remaining notes are on the crystal's structure and ground state.", "The crystal lies 37 meV per atom above another structure of this formula, a measured one (COD 1537837) in space group Ia-3."]}, "run_times": {"this_property": ["Our DFT code, r²SCAN single point with electric field gradients (5 atoms, 700 k-points): 5 s on 4 vCPUs (AMD EPYC).", "Our DFT code, r²SCAN single point (5 atoms, 700 k-points): 5 s on 4 vCPUs (AMD EPYC).", "Together these used 40 vCPU-seconds."]}}